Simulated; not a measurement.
{"formula": "HoAlO3", "space_group": "Pnma", "property": "dielectric response", "method": {"name": "r²SCAN perturbation theory, at 0 K", "program": "our DFT code", "known_error": "In our tests against measurements, in r²SCAN, electronic permittivities of main-group and closed-shell compounds were typically 4% too high (65 crystals), and static ones under 20 were 4% off (85, mostly measured at room temperature); in oxides with 4f in the core, three electronic ones were within 7% and four static ones under 30 were 1 to 22% off."}, "notes": ["The indices and the reflectance, at normal incidence, hold well below the gap and above the vibrations, and the polarisability is by Clausius and Mossotti's relation. A single permittivity is a mean over directions, and the single index and the reflectance follow from the mean electronic permittivity. The principal indices are listed lowest first, and the birefringence is their spread.", "Tensors have x along a and y in the plane of a and b, and a Born tensor is that of the atom at its site's listed position, with a row for each direction of the field. An element's sites are numbered in the structure's order.", "The listed frequencies are harmonic, at Γ and transverse, with each degenerate set given once. Stability away from Γ wasn't calculated.", "The remaining notes are on the crystal's structure and ground state.", "Ho is calculated as trivalent, with its 4f electrons held in the core, so their moment and levels are left out. Its PAW file is pslibrary's, regenerated with an added f projector that was set by agreement with VASP.", "The gap in r²SCAN is usually too narrow, but the 4f levels that are left out, above all Pr's and Tb's, can really lie inside a wide gap, and make the real one narrower still."], "caution": "The crystal's structure or ground state is in some doubt; see the notes after the results.", "values": {"static_permittivity": 16.0, "electronic_permittivity": 3.82, "ionic_permittivity": 12.2, "refractive_index": 1.95, "principal_refractive_indices": [1.935, 1.957, 1.97], "birefringence": 0.035, "reflectance_below_the_gap": 0.104, "electronic_polarisability_Å3_per_formula_unit": 5.82, "static_permittivity_tensor": [[15.2, 0, 0], [0, 15.7, 0], [0, 0, 17.0]], "electronic_permittivity_tensor": [[3.83, 0, 0], [0, 3.75, 0], [0, 0, 3.88]], "born_charges_e": [{"site": "Ho", "mean": 3.86, "tensor": [[3.87, 0, -0.02], [0, 3.69, 0], [0.19, 0, 4.01]]}, {"site": "Al", "mean": 2.97, "tensor": [[2.98, -0.08, 0.2], [0, 2.97, 0.18], [0.01, -0.05, 2.95]]}, {"site": "O1", "mean": -2.28, "tensor": [[-2.14, 0, -0.23], [0, -2.3, 0], [-0.33, 0, -2.4]]}, {"site": "O2", "mean": -2.27, "tensor": [[-2.35, 0.06, 0.05], [0.08, -2.18, -0.11], [0.02, -0.15, -2.28]]}], "infrared_active_frequencies_cm-1": [127, 134, 209, 214, 235, 268, 348, 370, 386, 395, 431, 436, 440, 448, 450, 489, 490, 508, 558, 579, 612, 634, 656, 663, 680], "permittivity_that_each_adds": [0.1, 0.08, 2.53, 2.67, 1.92, 0.0, 0.14, 0.06, 0.09, 0.24, 0.3, 0.03, 0.73, 1.17, 1.11, 0.22, 0.45, 0.12, 0.04, 0.01, 0.01, 0.05, 0.1, 0.04, 0.0], "other_optical_frequencies_cm-1": [101, 115, 118, 144, 148, 162, 175, 243, 271, 277, 304, 353, 355, 369, 395, 403, 419, 420, 448, 469, 472, 474, 492, 540, 547, 556, 594, 617, 637, 679, 707, 739], "highest_polar_longitudinal_frequency_cm-1": 763}, "structure": {"cell": {"a": 5.322, "b": 7.346, "c": 5.146}, "sites": [["Ho", "4c", 0.0567, 0.25, 0.4863], ["Al", "4a", 0, 0, 0], ["O", "4c", 0.4764, 0.25, 0.588], ["O", "8d", 0.2048, 0.5463, 0.7044]], "relaxed_in": "r²SCAN", "starting_structure": "a measured one from the Crystallography Open Database"}, "ground_state": {"method": "r²SCAN", "program": "our DFT code", "energy_above_hull_meV_per_atom": 0, "magnetic_order_without_4f_moments": "none"}, "notes_on_the_results": {"notes": ["Of the 12.2 that the ions add to the mean permittivity, 2.67 comes from the vibration at 214 cm⁻¹ (kinetic energy 52% O, 29% Ho and 18% Al), 2.53 from that at 209 cm⁻¹ (56% O, 28% Ho and 16% Al) and 1.92 from that at 235 cm⁻¹ (47% O, 32% Ho and 21% Al). The lowest vibration that adds 0.1 or more is at 127 cm⁻¹ (91% Ho), and adds 0.10. The polar vibrations' mean frequency, weighted by what each adds and taken over inverse squares, is 256 cm⁻¹.", "The lowest optical vibration's kinetic energy is 94% Ho, and the highest one's 100% O.", "The structure's symmetry forbids piezoelectricity.", "The remaining notes are on the crystal's structure and ground state.", "Learned potentials relaxed some other structures of this formula and put them higher, and DFT didn't calculate them, so one may still be lower."]}, "run_times": {"this_property": ["Our DFT code, r²SCAN DFPT Γ-point phonons, permittivity and Born charges with their ground state (20 atoms, 54 k-points, 96-point k-mesh for the field's response in a reduced basis): 3.5 min on 16 vCPUs (AMD EPYC)."]}}